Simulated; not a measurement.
{"formula": "MgV5O10", "space_group": "P1", "property": "magnetic ground state among collinear orders", "method": {"name": "r²SCAN+U (U = 1 eV on V)", "program": "dft", "known_error": "On oxides and halides with a U in our tests, it told rightly whether a magnet has a net moment or is an antiferromagnet in 158 of 184, missed measured ordered moments by 0.3 μB on average, and gave an order to 10 of 11 that really have none. Its competing phases and elements may have used one too. Put on one zero, their energies agreed within 0.13 meV per atom in nine of ten, but about one magnetic run in fifty ended in another state."}, "notes": ["The moments are spins alone, and a site's is that within a sphere whose radius is about 0.4 of its atom's shortest bond.", "A label such as V1 counts that element's sites, in the structure's order.", "In our tests on oxides, the gap in r²SCAN with a U missed measured ones by 0.5 eV on average, and was about as often too wide as too narrow."], "caution": "Some of these results are doubtful; see the notes after them.", "values": {"magnetic_order": "ferromagnetic", "kind_of_order_is_decided_in_this_method": true, "net_moment_μB_per_formula_unit": 7.0, "magnetisation_T": 0.46, "site_moments_μB": {"V1": 1.26, "V2": 0.85, "V3": 1.04, "V4": 1.49, "V5": 0.88, "O1": -0.08, "O2": -0.12, "O4": -0.07, "O7": -0.03}, "list_of_orders": [{"order": "parallel spins", "energy_meV_per_magnetic_atom": 0}, {"order": "spins opposed in none of the V2–V3 pairs at 2.97 Å, all of the V1–V2 pairs at 2.97 Å, none of the V1–V5 pairs at 3.02 Å, none of the V2–V4 pairs at 3.04 Å, none of the V1–V3 pairs at 3.58 Å, none of the V2–V5 pairs at 3.71 Å and none of the V3–V4 pairs at 3.79 Å", "energy_meV_per_magnetic_atom": 8.9}, {"order": "spins opposed in all of the V2–V3 pairs at 2.97 Å, none of the V1–V2 pairs at 2.97 Å, none of the V1–V5 pairs at 3.02 Å, none of the V2–V4 pairs at 3.04 Å, none of the V1–V3 pairs at 3.58 Å, all of the V2–V5 pairs at 3.71 Å and all of the V3–V4 pairs at 3.79 Å", "energy_meV_per_magnetic_atom": 12.1}, {"order": "spins opposed in all of the V2–V3 pairs at 2.97 Å, none of the V1–V2 pairs at 2.97 Å, all of the V1–V5 pairs at 3.02 Å, none of the V2–V4 pairs at 3.04 Å, all of the V1–V3 pairs at 3.58 Å, all of the V2–V5 pairs at 3.71 Å and all of the V3–V4 pairs at 3.79 Å", "energy_meV_per_magnetic_atom": 110}]}, "structure": {"cell": {"a": 5.316, "b": 5.504, "c": 7.335, "alpha": 78.3, "beta": 69.64, "gamma": 61.1}, "sites": [["Mg", "1a", 0, 0, 0], ["V", "1a", 0.0191, 0.5008, 0.2272], ["V", "1a", 0.2386, 0.4867, 0.7953], ["V", "1a", 0.3322, 0.0236, 0.5904], ["V", "1a", 0.6086, 0.5489, 0.0036], ["V", "1a", 0.9193, -0.0117, 0.4194], ["O", "1a", 0.1071, 0.7933, 0.597], ["O", "1a", 0.1398, 0.2174, 0.4094], ["O", "1a", 0.2136, 0.738, 0.1987], ["O", "1a", 0.4001, 0.3196, 0.9875], ["O", "1a", 0.4027, 0.7655, 0.8078], ["O", "1a", 0.5335, 0.2205, 0.5964], ["O", "1a", 0.7129, 0.7998, 0.4122], ["O", "1a", 0.8109, 0.284, 0.2011], ["O", "1a", 0.8707, 0.7199, 0.0015], ["O", "1a", 1.002, 0.3113, 0.8047]], "relaxed_in": "r²SCAN+U (U = 1 eV on V)", "starting_structure": "a calculated one from the Materials Project"}, "ground_state": {"method": "r²SCAN+U", "program": "dft", "energy_above_hull_meV_per_atom": 91}, "notes_on_the_results": {"notes": ["By their coarse meshes of k-points, the list's energies can be several meV off.", "Another structure of this formula, one from the Materials Project in space group P1 too but with its atoms arranged differently, lies 14 meV per atom below the crystal.", "The pairs that O bridges at over 140° are V–O–V at 3.58 to 4.13 Å (156 to 164°).", "This is the lowest state found from 43 collinear starts. The list's distances and energies, per V, are from rougher runs with fewer k-points, on the structure relaxed from parallel spins. The list leaves out further states, from +15.9 up.", "The electrons with a U may settle in several states, and this is the lowest that a search found in this cell."]}}